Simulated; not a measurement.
{"formula": "Ba4CoTa10O30", "space_group": "Imm2", "property": "refractive index and optical absorption", "method": {"name": "r²SCAN+U by independent particles, moved to HSE06's gap, without excitons, local fields, phonons or spin–orbit coupling", "program": "dft", "known_error": "We have no test on magnets, and in our tests on 54 other crystals with direct gaps over 1.2 eV, it missed the refractive index measured below the gap by 3% on average."}, "notes": ["In a magnet one shift for all transitions is crude, and those within an ion's own shell, which colour many such crystals, are missing.", "The onsets share the error of HSE06's gap. In our tests on 44 magnetic insulators of 3d metals, HSE06 missed the measured gap, mostly an edge of absorption, by 0.7 eV on average, and was usually too wide.", "Coordinates of k are in the reciprocal axes of the conventional cell.", "The remaining notes are on the crystal's structure and ground state.", "In our tests on oxides, the gap in r²SCAN with a U missed measured ones by 0.5 eV on average, and was about as often too wide as too narrow.", "r²SCAN+U can choose the wrong magnetic order, or give one to a crystal that really has none."], "caution": "The crystal's structure or ground state is in some doubt; see the notes after the results.", "structure": {"cell": {"a": 7.794, "b": 10.21, "c": 15.19}, "sites": [["Ba", "2a", 0, 0, 0], ["Ba", "2a", 0, 0, 0.4096], ["Ba", "2b", 0, 0.5, 0.49], ["Ba", "2b", 0, 0.5, 0.8959], ["Co", "2a", 0, 0, 0.6787], ["Ta", "4c", 0.2508, 0, 0.2005], ["Ta", "8e", 0.2489, 0.314, 0.072], ["Ta", "8e", 0.2496, 0.1838, 0.824], ["O", "2a", 0, 0, 0.1825], ["O", "2b", 0, 0.5, 0.7197], ["O", "4c", 0.2351, 0, 0.8721], ["O", "4c", 0.2848, 0, 0.5343], ["O", "4d", 0, 0.1392, 0.5711], ["O", "4d", 0, 0.1983, 0.8473], ["O", "4d", 0, 0.2957, 0.0789], ["O", "4d", 0, 0.3352, 0.3296], ["O", "8e", 0.213, 0.1343, 0.7035], ["O", "8e", 0.2316, 0.2469, 0.4541], ["O", "8e", 0.2212, 0.3691, 0.6077], ["O", "8e", 0.2299, 0.1302, 0.2965]], "relaxed_in": "r²SCAN+U (U = 2.3 eV on Co)", "starting_structure": "a calculated one from the Materials Project"}, "values": {"refractive_index_at_long_wavelengths": 2.12, "electronic_permittivity": 4.49, "refractive_index_at_589_nm": 2.18, "refractive_index_at_589_nm_by_polarisation": {"along a": 2.2, "along b": 2.15, "along c": 2.17}, "birefringence_at_long_wavelengths": 0.045, "birefringence_at_589_nm": 0.053, "abbe_number": 27, "onset_of_direct_absorption_at_1_per_μm_eV": 4.59, "onset_above_band_gap_eV": 0.69, "onset_of_direct_absorption_at_10_per_μm_eV": 4.93, "direct_absorption_at_589_nm_per_μm": 0, "efficiency_of_an_ideal_solar_cell_0.5_μm_thick_by_direct_absorption_percent": 0.0}, "ground_state": {"method": "r²SCAN+U", "program": "dft", "energy_above_hull_meV_per_atom": 12, "magnetic_order": "ferromagnetic", "kind_of_order_is_decided_in_this_method": false}, "notes_on_the_results": {"notes": ["Every transition is moved up by 0.97 eV, which makes the least direct gap 3.96 eV, as in HSE06. The band gap in HSE06 is 3.90 eV, and without phonons nothing is absorbed between the two. The calculated cell is nearly 2 copies of a smaller one, whose bands it folds together, so the least direct gap here may be an indirect gap of that smaller cell.", "The transition across r²SCAN+U's least direct gap, at a point near k = (0, 0.47, 0) in this cell's folded zone, is forbidden or nearly so: its Kane energy 2|p|²/m is under 0.01 eV. The first transition at that point whose mean Kane energy is 1 eV or more lies 0.88 eV higher.", "Direct absorption that is under 1 per μm, but can still matter in a thick piece, begins at the least direct gap of 3.96 eV.", "Some polarisation reaches 1 per μm at 4.45 eV, and at 4.83 eV all of them do, a spread of 0.38 eV. By axis, it is first reached at 4.45 eV along a, 4.77 eV along b and 4.83 eV along c.", "Up to 11 eV, the mean ε₂, smoothed by 0.1 eV, has a peak of 6.3 at 6.7 eV.", "The remaining notes are on the crystal's structure and ground state.", "The magnetic order is undecided, since the lowest states are too close to rank with confidence. The spins lie 7.8 Å or more apart and hardly couple, so they would be paramagnetic at all but the lowest temperatures.", "The gap depends on the order: in r²SCAN+U and on the same k-points, another state, with opposed spins and no net moment, has a gap that is 0.07 eV wider."]}, "run_times": {"this_property": ["HSE06 single point with band energies (45 atoms, 16 k-points, bands at 4 k-points, spin-polarised): 1.9 min on 32 vCPUs (AMD EPYC).", "r²SCAN+U single point with independent-particle optics (45 atoms, 96 k-points, 48-point k-mesh for the optics, 391 bands, k·p interpolation between the k-points, spin-polarised): 5.8 min on 16 vCPUs (AMD EPYC).", "r²SCAN+U single point with independent-particle optics (45 atoms, 96 k-points, 1 k-point for the optics, 144 empty bands, spin-polarised): 4.7 min on 16 vCPUs (AMD EPYC).", "Together these used 3.8 vCPU-hours."]}}